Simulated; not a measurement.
{"formula": "Fe6Ni5Rh", "space_group": "Cmmm", "property": "magnetocrystalline anisotropy and orbital moments", "method": {"name": "r²SCAN with spin–orbit coupling, in the projected form, by second variation, summed by tetrahedra, without the spins' canting", "program": "dft", "known_error": "On 20 ferromagnetic metals in our tests, given their measured structures and orders, it had the measured easy direction for 16 and the anisotropy constant within a factor of two for 10, but another order can reverse its sign. r²SCAN has no unique form for spins that can tilt. On 60 random magnets with small cells, in the DFT code but with smearing, older PAW data and coarser k-meshes, the spin–orbit part in its multicollinear form, which we trust less, differed from the projected form's by a median of 21%, and had the other sign for 6."}, "notes": ["The anisotropy is for 0 K, and includes the dipolar energy. We haven't tested the orbital moments against measurements.", "An element's sites are numbered as they come in the structure.", "The remaining notes are on the crystal's structure and ground state.", "r²SCAN puts the magnetic metals Cr, Fe and Co too low in energy beside many of their compounds, so one that has been made can seem unstable, most of all where that element is among its competing phases.", "r²SCAN can give a metal moments that are too large, or that the real one lacks, and can choose the wrong order."], "caution": "Some of these results are doubtful; see the notes after them.", "structure": {"cell": {"a": 3.611, "b": 10.838, "c": 7.071}, "sites": [["Fe", "4k", 0, 0, 0.243], ["Fe", "8n", 0, 0.3309, 0.2465], ["Ni", "2b", 0.5, 0, 0], ["Ni", "4i", 0, 0.1667, 0], ["Ni", "4j", 0, 0.1708, 0.5], ["Rh", "2c", 0.5, 0, 0.5]], "relaxed_in": "r²SCAN", "starting_structure": "a calculated one from the Alexandria database"}, "values": {"anisotropy_constant_MJ_per_m3": 0.065, "anisotropy_energy_meV_per_magnetic_atom": 0.0051, "easy_axis": "c", "hard_axis": "b", "direction_is_clear_of_the_k_point_error": false, "spin_magnetisation_T": 1.82, "orbital_moments_μB": {"spins along c": {"Fe1": 0.057, "Fe2": 0.054, "Ni1": 0.047, "Ni2": 0.044, "Ni3": 0.039, "Rh": 0.037}, "spins along a": {"Fe1": 0.054, "Fe2": 0.051, "Ni1": 0.045, "Ni2": 0.045, "Ni3": 0.046, "Rh": 0.036}}}, "ground_state": {"method": "r²SCAN", "program": "dft", "energy_above_hull_meV_per_atom": 35, "magnetic_order": "ferromagnetic"}, "notes_on_the_results": {"notes": ["Spin–orbit coupling is added to the collinear state by second variation. In r²SCAN the spin moments within atomic spheres are Fe1 3.04, Fe2 2.99, Ni1 0.82, Ni2 0.82, Ni3 0.75, Rh 0.67 μB. The magnetic atoms are taken to be those of Fe1, Fe2, Ni1, Ni2 and Ni3.", "The easiest direction comes out as c. Spins along a cost 0.0051 meV per magnetic atom more, and along b, the hardest, 0.0094. The barrier between the first two is K = 0.065 MJ/m³, to within about 0.056 from the k-points and how they are summed. K is too near its error, so which direction is easier isn't settled.", "In meV per magnetic atom, the energy along a less that along c is made of +0.0292 from spin–orbit coupling in second variation with smearing, −0.0052 from removing the smearing and −0.0189 from the dipolar fields between the atoms (without a sample's shape). Half the change in each element's spin–orbit energy is Fe +0.0231, Ni −0.0143, Rh +0.0189. That splits what two elements cause together equally between them, and would add up to the first part if second order were exact.", "Orbital moments are means over a site's atoms, projected on orthogonalised (Löwdin) atomic orbitals, in second variation, and positive where parallel to the atom's spin.", "The anisotropy field 2|K|/M would be 0.090 T and the hardness 0.16, but no field, magnetic hardness or energy product is given as a value, since K's sign isn't settled.", "The dipolar part is summed over the spin density of the run without spin–orbit coupling. It leaves out each atom's field on itself, taking an atom to be all the points that lie nearest to it. With touching spheres as the atoms, it would be −0.0184 meV per magnetic atom, in place of −0.0189.", "In its projected form, r²SCAN sees the spin density only along the direction that is being tested, so a tilt of the spins away from that direction has no exchange field. Symmetry lets the spins cant when they lie along some of these directions. The projected form leaves out the energy of that canting, which can exceed the whole anisotropy, and reverse its sign.", "The finest k-mesh has 2,400 points. The directions' energies are summed on it by tetrahedra, which have no smearing but converge more slowly with the k-mesh. The density, the spin and orbital moments and the elements' shares have a Gaussian smearing of 0.1 eV. The PAW data and the cutoff, of 561 eV, are the defaults of the DFT code."]}, "run_times": {"this_property": ["r²SCAN single point (12 atoms, 300 k-points, spin-polarised): 38 s on 8 vCPUs (Intel Xeon).", "NumPy and SciPy, dipolar sum over the spin density: 7 s on 8 vCPUs (Intel Xeon).", "r²SCAN single point with force-theorem magnetic anisotropy, continued from the converged state (12 atoms, 300 k-points, 2,400-point k-mesh for the non-self-consistent bands, spin-polarised): 7.6 min on 8 vCPUs (Intel Xeon).", "Together these used 67 vCPU-minutes."]}}